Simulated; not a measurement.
{"what": "The least recoil energy that knocks SiBr off a surface, as in sputtering and in the ion step of plasma atomic layer etching", "surface": "Si(100)-(2×1), with one H on each dimer atom, then modified (H replaced by Br: 1 in the cell, or 0.8 per nm²)", "kick": "It's given to the group SiBr, led by its Si, along the outward normal. All its atoms get the same velocity, whereas a real collision usually hits one. Of a recoil of the Si alone, only 26% would be the motion of the group as a whole, so its threshold could be quite different.", "series": "Other records change the material, its ending, the modifier, its coverage, the kicked atoms or the angle.", "method": "Born–Oppenheimer molecular dynamics in plane-wave PAW DFT, with r²SCAN in VASP, a cutoff of 400 eV and no dipole correction. It has a shifted 2×2 mesh, Gaussian smearing of 0.08 eV, whose free energy it follows, and the PAW files Br, H and Si.", "search": "The kicked atoms are given one common velocity, and the rest start still, at 0 K. Velocity Verlet moves them on VASP's forces, with no thermostat and a time step that keeps each move under about 0.1 Å. As bonds stretch, the electrons are solved again from spin-polarised starts, and a lower state is taken. A trial near the threshold then goes back to about where that state became the lower. The energy that it still gains is added to the outward motion of the kicked atoms and their ligands. A trial ends once the leading atom has turned back, or has come clear, with whatever it carries, by 2.5 Å more than the covalent radii's sum and at least 4 Å, or by 0.8 Å less once it's over the whole slab and pulled by under 0.2 eV/Å. One that does neither in 1.6 ps or 700 steps, or that nears the slab's next image, counts as not leaving. One that is clear counts as leaving if it has energy to spare. That is its kinetic energy along the normal, less the binding that remains and the numerical drift of the total energy, of which a hot molecule, or one with atoms that weren't kicked, is charged only its rise's share. The binding comes from the slab and the fragment calculated apart, each neutral and as it stands. Kicks are tried until one that takes it off and one that doesn't lie within 6%. That assumes that a stronger kick never does less, which can fail where the atom runs into others or can take them with it. Where that seemed likely, a weaker kick was tried too.", "limits": "This is one site and one direction, and counts only the first flight. What leaves is taken to be neutral, and the electrons stay in their lowest state that was found. Their total spin is free to change, which a real flight may be too quick for, and would then cost more. There are no vibrations, which would spread the threshold, and no spin–orbit coupling, which would lower it for a heavy open-shell atom. It isn't the ion energy at which sputtering begins, since an ion passes on only part of its energy, and that has to be turned outwards.", "check_against_measurements": "Three thresholds in r²SCAN were checked against electron-beam damage. A threshold's largest part is the energy to free an atom, which was checked by 24 elements' cohesive energies, without zero-point or spin–orbit terms. In r²SCAN those are a mean of 0.36 eV (6%) off, and the differences between elements 0.51 eV (25%), of which 94% have the right sign. The three thresholds meet the marks that were set beforehand, but those differences miss theirs, of 20%, so a comparison between elemental solids is rough. Si's own cohesive energy is 4.67 eV, 0.2% over its sublimation enthalpy at 298 K (CODATA, 1989). Its bonds to other elements weren't checked.", "slab": "BrH₂₃Si₅₆, over 118 Å². The slab was cut from the bulk crystal, with 7 atomic layers and an H-capped back. The lowest 2 layers and their H are held. Of the surface before its modification: This is the flat monohydride, whereas a wafer that was last cleaned in HF is rougher and richer in H. The modified layer is the lowest, in r²SCAN+rVV10 in our DFT code, of those that learned potentials proposed after 4,527 trial structures. A plasma leaves a layer that is less ordered, and often thicker. Its lattice is r²SCAN+rVV10's, from our DFT code. Its free atoms were relaxed in r²SCAN in VASP, to a largest force of 0.03 eV/Å.", "threshold_in_r²SCAN": {"eV": 18.5, "between_eV": [18.04, 19.06], "found": "as the middle of those two kicks, to within 2.7%", "the_Si_leaves_just_above_it_as": "Si"}, "doubts": ["Some of these results are doubtful; see the notes after them."], "the_kicked_atoms": {"about": "In r²SCAN, before the kick. Bonds are judged by distance, up to 1.25 times the covalent radii's sum, but none is counted between a compound's cations, and only one for an H on a non-metal. Bader's charges scatter by about 0.1 e between like atoms, and divide a bond between the host's own atoms unreliably.", "kicked_mass_Da": 108.0, "depth_of_the_Si_under_the_highest_atom_Å": 2.08, "bonds_to_the_rest_Å": {"Si–Si": [2.35, 2.35, 2.41]}, "bonds_within_the_group_Å": {"Si–Br": [2.25]}, "Bader_charges_e": {"the_kicked_Si": 0.46, "the_whole_group": -0.22, "mean_of_the_atoms_that_hold_it": {"Si": 0.22}}, "the_slab's_gap_on_these_k_points_eV": 1.7}, "frozen_removal_energy": {"about": "The energy to take the kicked atoms far away with every atom frozen, theirs and the slab's, as single points on the r²SCAN structure. The slab and the free atoms are each neutral, and each the lowest that a few starting spins led to. The other methods start from r²SCAN's electronic states, and only rVV10 has long-range dispersion. Nothing relaxes, so it's more than a desorption energy.", "eV": {"r²SCAN": 6.41, "r²SCAN+rVV10": 6.65, "PBEsol": 6.42, "RPBE": 5.65, "HSE06": 6.48}, "the_methods": "agree that it costs energy", "spread_eV": 1.0, "spread_%_of_r²SCAN's": 15.6, "moments_in_r²SCAN_μB": {"free SiBr": 1, "the slab that is left": 1.0}}, "tests_of_the_method": {"The frozen removal energy in r²SCAN on a Γ-centred 3×3 mesh": {"eV": 6.41, "difference_eV": 0.0, "difference_%": 0.0}}, "structure": {"about": "In Å, with atoms counted from 0.", "cell": [[10.872, 0.0, 0.0], [0.0, 10.872, 0.0], [0.0, 0.0, 25.0]], "symbols": ["Si", "Si", "Si", "Si", "Si", "Si", "Si", "Si", "Si", "Si", "Si", "Si", "Si", "Si", "Si", "Si", "H", "H", "H", "H", "H", "H", "H", "H", "H", "H", "H", "H", "H", "H", "H", "H", "Si", "Si", "Si", "Si", "Si", "Si", "Si", "Si", "Si", "Si", "Si", "Si", "Si", "Si", "Si", "Si", "Si", "Si", "Si", "Si", "Si", "Si", "Si", "Si", "Si", "Si", "Si", "Si", "Si", "Si", "Si", "Si", "Si", "Si", "Si", "Si", "Si", "Si", "Si", "Si", "H", "H", "H", "Br", "H", "H", "H", "H"], "positions": [[5.436, 5.436, 2.928], [8.154, 8.154, 2.928], [5.436, 0.0, 2.928], [8.154, 2.718, 2.928], [0.0, 5.436, 2.928], [2.718, 8.154, 2.928], [0.0, 0.0, 2.928], [2.718, 2.718, 2.928], [9.513, 6.795, 4.287], [1.359, 9.513, 4.287], [9.513, 1.359, 4.287], [1.359, 4.077, 4.287], [4.077, 6.795, 4.287], [6.795, 9.513, 4.287], [4.077, 1.359, 4.287], [6.795, 4.077, 4.287], [4.63, 4.63, 2.006], [6.242, 6.242, 2.006], [7.348, 7.348, 2.006], [8.959, 8.959, 2.006], [4.632, 10.068, 2.0], [6.239, 0.804, 2.0], [7.35, 1.914, 2.0], [8.957, 3.522, 2.0], [0.804, 6.239, 2.0], [10.068, 4.632, 2.0], [3.522, 8.957, 2.0], [1.914, 7.35, 2.0], [0.806, 0.806, 2.006], [10.066, 10.066, 2.006], [1.912, 1.912, 2.006], [3.524, 3.524, 2.006], [8.177, 5.414, 5.642], [0.025, 8.129, 5.643], [8.13, 0.024, 5.643], [10.848, 2.741, 5.643], [2.695, 5.459, 5.644], [5.413, 8.178, 5.643], [2.74, 10.849, 5.642], [5.458, 2.695, 5.643], [1.36, 6.794, 7.086], [4.075, 9.513, 7.083], [1.36, 1.36, 6.916], [4.077, 4.077, 6.918], [6.794, 6.794, 6.916], [9.514, 9.512, 6.913], [6.794, 1.36, 7.083], [9.513, 4.08, 7.083], [0.002, 5.434, 8.487], [2.721, 8.153, 8.487], [0.003, -0.005, 8.229], [2.718, 2.718, 8.233], [5.437, 5.436, 8.234], [8.159, 8.151, 8.229], [5.43, 0.004, 8.481], [8.15, 2.724, 8.481], [4.157, 6.717, 9.727], [6.86, 9.429, 9.71], [3.999, 1.438, 9.728], [6.716, 4.156, 9.729], [9.437, 6.869, 9.726], [1.285, 9.59, 9.727], [9.597, 1.295, 9.711], [1.437, 3.997, 9.727], [3.227, 4.928, 10.946], [5.945, 7.647, 10.95], [2.212, 0.507, 10.949], [4.93, 3.224, 10.951], [7.648, 5.943, 10.949], [10.368, 8.658, 10.943], [8.663, 10.363, 10.895], [0.508, 2.209, 10.95], [10.717, 8.309, 12.349], [2.594, 0.127, 12.339], [5.308, 2.846, 12.342], [8.052, 10.971, 12.978], [10.99, 2.588, 12.338], [8.028, 5.563, 12.339], [5.567, 8.036, 12.337], [2.847, 5.308, 12.337]], "held_atoms": [0, 1, 2, 3, 4, 5, 6, 7, 8, 9, 10, 11, 12, 13, 14, 15, 16, 17, 18, 19, 20, 21, 22, 23, 24, 25, 26, 27, 28, 29, 30, 31], "kicked_atoms": [70, 75], "direction_of_the_kick": [0, 0, 1], "moves_of_over_0.2_Å_by_the_end_of_the_trial_at_19.06_eV": {"Si 40": [-0.03, 0.03, 0.2], "Si 48": [-0.01, 0.03, 0.21], "Si 49": [-0.04, 0.01, 0.21], "Si 50": [-0.08, -0.11, 0.22], "Si 53": [0.11, 0.08, 0.22], "Si 56": [0.06, 0.14, 0.19], "Si 57": [0.21, 0.35, -0.02], "Si 60": [0.1, 0.02, 0.39], "Si 61": [-0.02, -0.1, 0.4], "Si 62": [-0.35, -0.21, -0.02], "Si 63": [-0.14, -0.06, 0.18], "Si 65": [0.16, 0.3, 0.08], "Si 66": [-0.13, 0.05, 0.17], "Si 68": [-0.05, 0.13, 0.17], "Si 69": [0.27, -0.27, 0.62], "Si 70": [0.56, -0.57, 4.64], "Si 71": [-0.3, -0.16, 0.08], "H 72": [0.56, -0.56, 0.41], "H 73": [-0.14, 0.24, 0.21], "Br 75": [0.35, -0.35, 6.51], "H 76": [-0.22, -0.09, 0.08], "H 77": [-0.24, 0.14, 0.21], "H 78": [0.09, 0.22, 0.08]}}, "notes_on_the_results": {"doubts": ["So the kick that the Si needs doesn't show how strongly it's held."]}, "run_times": ["r²SCAN relaxation in VASP (80 atoms): 642 s on 32 vCPUs (AMD EPYC).", "single point in VASP (r²SCAN), 7 runs (78 to 80 atoms): 85 to 571 s each on 32 vCPUs (AMD EPYC, Intel Xeon).", "single points of a free atom or molecule in VASP, in several spin states (r²SCAN), 4 runs (1 to 2 atoms): 33 to 207 s each on 16 vCPUs (AMD EPYC).", "a leg of a r²SCAN trajectory in VASP, 15 runs (80 atoms): 895 to 5,009 s each on 32 vCPUs (AMD EPYC, Intel Xeon).", "single points in VASP (r²SCAN, r²SCAN+rVV10, PBEsol, RPBE), 2 runs (78 to 80 atoms): 225 to 347 s each on 32 vCPUs (AMD EPYC, Intel Xeon).", "single points of a free atom or molecule in VASP, in several spin states (r²SCAN, r²SCAN+rVV10, PBEsol, RPBE) (2 atoms): 65 s on 16 vCPUs (AMD EPYC).", "r²SCAN single point in VASP, with Bader's charges by critic2 (80 atoms): 85 s on 32 vCPUs (AMD EPYC).", "single points in VASP (r²SCAN, HSE06), 2 runs (78 to 80 atoms): 557 to 920 s each on 32 vCPUs (AMD EPYC).", "single points of a free atom or molecule in VASP, in several spin states (r²SCAN, HSE06) (2 atoms): 64 s on 16 vCPUs (AMD EPYC)."]}